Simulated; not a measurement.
{"material": "amorphous SiO₂/largely crystalline HfO₂ with an oxide layer of 75% V and 25% Mg", "family": "dipole layers between amorphous silica and largely crystalline hafnia", "design": {"dopant": "Mg", "codopant": "V", "share": 75}, "added_cations_1e14_per_cm2": {"Mg": 1.81, "V": 5.44}, "method": "Learned potentials made this structure. NEP89 quenched the two films, and PET-MAD relaxed them, and then, with every mass set to 25 u, melted the middle of the stack at 5000 K, held it at 3200 K for 4.5 ps, cooled it to 1400 K in 9 ps and then to 100 K, and relaxed it. r²SCAN at 500 eV (PAW, Γ point, dipole correction) then relaxed it for up to 12 steps, towards 0.12 eV/Å. Atoms tagged 0 stayed where the potentials put them, and those tagged 2 moved as one body. The undoped stacks' and crystalline oxides' values were calculated beforehand in the DFT code, with the same PAW files. A threshold shift is the vacuum step of a blank, which is the same stack with a layer of HfO₂, less this stack's.", "check_against_measurements": "This method missed its check: for six elements, differences between mean shifts were 0.32 V off, where 0.25 was allowed and predicting no change gives 0.44. That supports a large change's direction, and not its size. The other quantities are unchecked. No measured shift was compared for V.", "limits": "There is no silicon channel, gate metal or fixed charge, and the layer was put at the interface by hand. The potentials have no explicit long-range electrostatics. PET-MAD's energies favour large dipoles more than r²SCAN's do, so it probably exaggerates differences between layers. The slab's free faces can set its gap. The melt's height is fixed by an assumed volume for each oxide, which the added thickness mostly repeats.", "note": "This is one small glass. Its step scatters from glass to glass by 0.6 to 1.2 V, depending on the layer, so only the mean of many is a prediction. A state's shares are as the DFT code divides it among the atoms, and another division would give other shares.", "zero_of_the_shifts": "The blank only adds HfO₂ to HfO₂, which should shift nothing, yet its vacuum step lies 0.26 ± 0.05 V from that of the stack with no layer, for an unknown cause. So the zero of these shifts is unsure by about that much, and those from the blank were mostly more negative than the measured ones. This layer's mean shift is negative from the blank and positive from the stack with no layer, so the calculation doesn't show which way it moves a threshold.", "threshold_shift_of_all_cells_V": {"mean": -0.154, "standard_error": 0.07, "cells": 122, "mean_from_the_stack_with_no_layer": 0.121}, "r2SCAN": {"vacuum_step_hafnia_less_silica_eV": -0.92, "slab_gap_eV": 2.146, "highest_filled_state_shares": {"O": 0.95, "Si": 0.0, "Hf": 0.05, "V": 0.0, "Mg": 0.0}, "lowest_empty_state_shares": {"O": 0.25, "Si": 0.0, "Hf": 0.02, "V": 0.73, "Mg": 0.0}, "threshold_shift_V": -0.356, "largest_force_left_eV_per_angstrom": 0.111, "dopants": {"Mg": {"effective_coordination_number": 4.74, "oxygen_bond_angstrom": 2.028, "share_of_its_oxygens_on_Si": 0.25, "share_of_its_oxygens_on_Hf": 0.5}, "V": {"effective_coordination_number": 3.88, "oxygen_bond_angstrom": 1.725, "share_of_its_oxygens_on_Si": 0.13, "share_of_its_oxygens_on_Hf": 0.61}}, "Si_O_Si_bridges": 45, "oxygens_on_one_Si": 6, "O_O_bonds": 0}, "structure_from_the_learned_potentials": {"cell_angstrom": [10.5, 10.5, 30.0], "elements": "O O O O O O Si O Si Si Si O O O O O Si Si Si O O O O O O Si Si Si O O O Si O O O O Si O O O O Si O O O O Si Si O O Si Si O O Si O O O O O Si Si Si Si O O O Si O O O Si O O Hf O O Hf Hf Hf O O O Hf O O O O Hf O O O Hf O O Hf O O O O Hf O Hf O O Hf O O O O O O Hf Hf Hf O Hf Hf O O O Hf Hf O Hf O O O Hf O Hf O O O O O O O O Hf Hf O O Hf O O O V O V O O O O O V V V O O Mg O Mg O O O O V O", "tags": "0100011001001011101011011001110111101000011011110111000011000001101010102222111211211221221221212221112212222111221111111222111212112121212222111111111111111111111111111", "positions_angstrom": [[2.609, 7.785, 8.474], [6.273, 6.795, 12.256], [5.663, 5.964, 8.691], [4.306, 8.141, 6.526], [8.296, 1.01, 6.363], [8.391, 8.428, 11.933], [7.184, 3.195, 13.331], [8.242, 5.737, 7.686], [5.286, 4.387, 8.625], [9.486, 4.427, 11.887], [10.488, 8.053, 6.64], [6.395, 3.799, 7.616], [3.665, 2.862, 11.911], [2.153, 3.563, 5.906], [5.32, 3.762, 10.083], [2.148, 6.692, 14.649], [1.535, 5.634, 11.279], [8.825, 5.439, 6.2], [1.262, 8.092, 9.331], [3.838, 4.085, 7.963], [4.892, 1.133, 10.41], [2.87, 5.896, 12.137], [0.274, 1.742, 6.196], [6.561, 4.591, 13.848], [7.767, 0.268, 12.878], [6.728, 1.001, 6.693], [0.624, 3.317, 6.44], [6.812, 0.44, 14.182], [7.699, 7.039, 9.924], [0.949, 1.84, 9.948], [6.477, 1.127, 8.321], [5.808, 0.198, 9.463], [0.391, 5.128, 12.32], [6.958, 10.036, 10.404], [6.336, 2.614, 12.086], [6.797, 8.0, 7.71], [0.625, 3.413, 9.601], [1.538, 8.068, 6.122], [9.853, 0.628, 8.39], [2.889, 5.972, 6.451], [6.051, 10.086, 6.269], [3.196, 6.779, 13.444], [1.158, 9.653, 9.801], [4.785, 4.361, 5.546], [3.586, 8.276, 12.928], [1.744, 4.441, 10.196], [5.049, 2.576, 11.123], [0.131, 0.424, 9.794], [9.567, 6.902, 5.902], [9.728, 3.782, 10.397], [8.154, 9.986, 11.519], [7.71, 7.02, 11.518], [9.976, 4.324, 5.87], [4.895, 9.647, 8.591], [7.15, 6.618, 8.503], [6.222, 2.207, 5.709], [1.035, 2.556, 12.82], [1.134, 7.046, 10.561], [7.487, 4.775, 5.437], [0.604, 3.731, 7.994], [3.409, 4.463, 6.429], [5.507, 8.925, 7.272], [6.265, 3.812, 5.995], [6.152, 6.171, 13.765], [3.142, 9.729, 15.156], [0.049, 7.833, 8.292], [8.744, 3.369, 12.894], [2.859, 7.511, 6.891], [8.503, 5.691, 11.906], [9.984, 9.557, 6.291], [9.51, 0.161, 10.936], [9.77, 0.587, 6.784], [8.95, 3.639, 22.549], [1.957, 8.89, 22.556], [7.2, 10.304, 23.034], [3.7, 1.244, 24.563], [0.367, 4.981, 20.911], [3.732, 0.889, 18.546], [5.44, 3.734, 20.416], [5.452, 2.391, 24.137], [4.6, 7.489, 19.4], [7.009, 7.064, 14.754], [3.705, 8.936, 24.514], [0.349, 1.187, 18.619], [3.106, 2.122, 14.608], [1.953, 6.168, 22.746], [7.203, 6.495, 24.558], [9.657, 8.016, 15.847], [7.201, 5.054, 23.033], [1.952, 3.641, 22.552], [0.204, 2.502, 20.272], [5.455, 3.637, 22.55], [3.701, 10.303, 23.038], [7.246, 6.967, 17.573], [8.951, 8.888, 22.552], [0.763, 5.958, 19.193], [0.203, 6.495, 24.561], [5.45, 0.917, 22.749], [7.202, 1.246, 24.559], [8.932, 1.198, 19.484], [2.128, 3.308, 20.455], [2.127, 6.691, 17.488], [8.951, 2.392, 24.134], [3.703, 3.686, 24.508], [7.253, 4.78, 20.91], [1.954, 7.64, 24.138], [1.952, 0.918, 22.748], [0.201, 1.246, 24.561], [3.704, 6.493, 24.559], [6.044, 4.462, 18.566], [10.353, 5.444, 17.081], [1.975, 4.064, 16.016], [0.202, 10.305, 23.037], [3.702, 5.054, 23.032], [8.976, 9.009, 20.123], [0.069, 9.922, 21.057], [6.085, 3.41, 16.882], [7.826, 8.227, 16.139], [9.456, 7.083, 19.453], [3.748, 9.905, 20.915], [4.429, 4.185, 16.124], [5.453, 7.64, 24.134], [1.952, 2.391, 24.136], [0.201, 8.936, 24.512], [7.604, 6.138, 19.247], [6.902, 2.242, 20.248], [7.284, 10.117, 20.864], [8.952, 0.915, 22.746], [1.842, 9.367, 20.297], [5.45, 8.889, 22.55], [5.558, 8.965, 20.452], [7.172, 7.673, 20.413], [5.453, 6.166, 22.744], [7.95, 4.128, 16.299], [7.199, 8.937, 24.509], [2.992, 9.426, 18.33], [7.202, 3.688, 24.51], [3.713, 4.693, 20.953], [0.199, 3.688, 24.508], [0.202, 5.056, 23.034], [8.952, 7.64, 24.137], [8.953, 6.167, 22.747], [7.12, 1.702, 17.588], [8.774, 3.06, 20.549], [8.866, 4.338, 18.918], [4.025, 2.411, 19.855], [10.068, 2.544, 17.199], [3.682, 9.852, 13.68], [6.918, 2.084, 14.536], [3.469, 7.744, 18.091], [1.852, 4.299, 18.84], [2.153, 1.658, 17.283], [0.199, 9.724, 18.714], [2.535, 0.293, 12.67], [4.4, 7.542, 16.771], [3.008, 2.845, 16.196], [7.269, 0.693, 18.894], [9.363, 4.068, 17.227], [1.827, 7.456, 19.915], [4.554, 6.174, 14.144], [0.694, 6.939, 15.941], [2.028, 1.001, 19.733], [3.397, 5.843, 16.002], [4.621, 1.978, 17.1], [7.194, 10.026, 15.416], [7.963, 9.667, 18.359], [5.537, 10.486, 19.008], [2.51, 2.019, 12.947], [5.285, 0.092, 13.659]]}, "structure_after_r2SCAN": {"cell_angstrom": [10.5, 10.5, 30.0], "elements": "O O O O O O Si O Si Si Si O O O O O Si Si Si O O O O O O Si Si Si O O O Si O O O O Si O O O O Si O O O O Si Si O O Si Si O O Si O O O O O Si Si Si Si O O O Si O O O Si O O Hf O O Hf Hf Hf O O O Hf O O O O Hf O O O Hf O O Hf O O O O Hf O Hf O O Hf O O O O O O Hf Hf Hf O Hf Hf O O O Hf Hf O Hf O O O Hf O Hf O O O O O O O O Hf Hf O O Hf O O O V O V O O O O O V V V O O Mg O Mg O O O O V O", "tags": "0100011001001011101011011001110111101000011011110111000011000001101010102222111211211221221221212221112212222111221111111222111212112121212222111111111111111111111111111", "positions_angstrom": [[2.609, 7.785, 8.474], [6.448, 6.713, 12.259], [5.663, 5.964, 8.691], [4.306, 8.141, 6.526], [8.296, 1.01, 6.363], [8.476, 8.462, 11.881], [7.337, 3.194, 13.338], [8.242, 5.737, 7.686], [5.286, 4.387, 8.625], [9.646, 4.457, 11.89], [10.488, 8.053, 6.64], [6.395, 3.799, 7.616], [3.727, 2.883, 11.937], [2.153, 3.563, 5.906], [5.364, 3.754, 10.078], [2.387, 6.64, 14.586], [1.67, 5.639, 11.251], [8.825, 5.439, 6.2], [1.265, 8.09, 9.331], [3.838, 4.085, 7.963], [4.962, 1.141, 10.454], [3.039, 5.954, 12.038], [0.274, 1.742, 6.196], [6.811, 4.586, 13.968], [7.845, 0.295, 12.846], [6.728, 1.001, 6.693], [0.624, 3.317, 6.44], [7.014, 0.414, 14.235], [7.742, 7.001, 9.916], [0.996, 1.853, 9.938], [6.477, 1.127, 8.321], [5.826, 0.194, 9.467], [0.595, 5.054, 12.326], [6.995, 10.031, 10.384], [6.393, 2.679, 12.135], [6.797, 8.0, 7.71], [0.706, 3.432, 9.59], [1.538, 8.068, 6.122], [9.853, 0.628, 8.39], [2.889, 5.972, 6.451], [6.051, 10.086, 6.269], [3.423, 6.753, 13.387], [1.167, 9.657, 9.787], [4.785, 4.361, 5.546], [3.862, 8.267, 12.957], [1.851, 4.455, 10.146], [5.115, 2.596, 11.154], [0.164, 0.448, 9.776], [9.567, 6.902, 5.902], [9.829, 3.833, 10.389], [8.206, 10.012, 11.486], [7.85, 7.024, 11.503], [9.976, 4.324, 5.87], [4.895, 9.647, 8.591], [7.15, 6.618, 8.503], [6.222, 2.207, 5.709], [1.248, 2.539, 13.161], [1.17, 7.04, 10.564], [7.487, 4.775, 5.437], [0.604, 3.731, 7.994], [3.409, 4.463, 6.429], [5.507, 8.925, 7.272], [6.265, 3.812, 5.995], [6.37, 6.159, 13.795], [3.269, 9.621, 15.222], [0.049, 7.833, 8.292], [8.872, 3.38, 12.84], [2.859, 7.511, 6.891], [8.757, 5.784, 11.922], [9.984, 9.557, 6.291], [9.544, 0.218, 10.916], [9.77, 0.587, 6.784], [9.616, 3.458, 22.465], [2.623, 8.708, 22.472], [7.866, 10.122, 22.951], [4.366, 1.062, 24.479], [1.131, 4.834, 20.807], [4.338, 0.778, 18.477], [6.053, 3.574, 20.333], [6.118, 2.209, 24.053], [5.19, 7.39, 19.286], [7.194, 7.11, 14.749], [4.372, 8.754, 24.43], [0.944, 1.012, 18.517], [3.589, 2.067, 14.63], [2.619, 5.987, 22.663], [7.869, 6.313, 24.475], [9.954, 7.962, 15.76], [7.868, 4.872, 22.949], [2.619, 3.459, 22.468], [0.805, 2.386, 20.104], [6.121, 3.456, 22.466], [4.367, 10.121, 22.954], [7.765, 6.8, 17.516], [9.618, 8.706, 22.469], [1.404, 5.839, 19.066], [0.869, 6.313, 24.477], [6.116, 0.735, 22.665], [7.868, 1.064, 24.475], [9.533, 0.995, 19.401], [2.711, 3.235, 20.349], [2.573, 6.646, 17.378], [9.617, 2.21, 24.05], [4.369, 3.504, 24.424], [7.9, 4.588, 20.822], [2.62, 7.458, 24.055], [2.618, 0.736, 22.664], [0.867, 1.064, 24.477], [4.37, 6.311, 24.475], [6.648, 4.279, 18.486], [10.866, 5.34, 17.037], [2.414, 3.997, 15.917], [0.868, 10.123, 22.953], [4.368, 4.872, 22.949], [9.615, 8.872, 19.99], [0.708, 9.754, 20.966], [6.594, 3.293, 16.761], [8.158, 8.199, 16.151], [10.086, 6.925, 19.353], [4.395, 9.752, 20.84], [4.854, 4.15, 16.217], [6.119, 7.459, 24.051], [2.618, 2.209, 24.053], [0.867, 8.754, 24.428], [8.233, 5.972, 19.16], [7.494, 2.047, 20.165], [7.922, 9.948, 20.761], [9.618, 0.733, 22.662], [2.492, 9.228, 20.244], [6.116, 8.707, 22.466], [6.197, 8.805, 20.366], [7.788, 7.501, 20.311], [6.119, 5.984, 22.66], [8.506, 3.973, 16.228], [7.866, 8.755, 24.425], [3.582, 9.318, 18.24], [7.868, 3.506, 24.427], [4.362, 4.558, 20.868], [0.865, 3.506, 24.424], [0.868, 4.874, 22.95], [9.619, 7.459, 24.054], [9.619, 5.986, 22.663], [7.675, 1.602, 17.539], [9.361, 2.857, 20.464], [9.457, 4.131, 18.834], [4.611, 2.276, 19.782], [10.64, 2.389, 17.109], [3.866, 9.814, 13.773], [7.119, 2.08, 14.558], [3.993, 7.628, 18.035], [2.536, 4.208, 18.698], [2.708, 1.597, 17.27], [0.759, 9.542, 18.611], [2.729, 0.275, 12.776], [4.852, 7.402, 16.667], [3.491, 2.833, 16.216], [7.848, 0.557, 18.809], [9.931, 3.911, 17.134], [2.515, 7.322, 19.778], [4.754, 6.075, 14.085], [1.033, 6.956, 15.936], [2.615, 0.806, 19.65], [3.712, 5.75, 15.91], [5.182, 1.846, 16.994], [7.524, 10.029, 15.435], [8.507, 9.505, 18.226], [6.13, 10.352, 18.929], [2.728, 1.996, 13.096], [5.468, 0.04, 13.826]]}, "run_times": ["melt and quench of 2 cells with the learned potential PET-MAD, 64 runs (169 atoms): 4,422 to 5,879 s each on 4 vCPUs (AMD EPYC).", "r²SCAN relaxation, 128 runs (169 atoms): 109 to 1,428 s each on 16 vCPUs (AMD EPYC, Intel Xeon).", "HSE06 single point, 4 runs (169 atoms): 686 to 1,022 s each on 16 vCPUs (AMD EPYC)."]}